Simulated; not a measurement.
{"formula": "PdAg2", "space_group": "I4/mmm", "property": "electric field gradients and quadrupole couplings", "method": {"name": "r²SCAN", "program": "our DFT code", "known_error": "In our tests on 74 crystals, 83 quadrupole couplings of various elements lay typically 10% from the measured ones, and within 25% four times in five, though small ones can be far off."}, "notes": ["The gradients are for atoms at rest. Vzz is the tensor's principal value of largest size. A coupling is the size of eQVzz/h, for the isotope's tabulated quadrupole moment Q (Stone, IAEA, INDC(NDS)-0833, 2021).", "The gradient at Pd is what is left of large parts that cancel. In our repeats of gradients over 0.3 × 10²¹ V/m² that passed our other checks, our DFT code's and VASP's sizes differed by over a quarter at 3 of 36 sites of Pd and 12 of 55 of Pt."], "caution": "Some of these results are doubtful; see the notes after them.", "values": {"sites": {"Pd": {"Vzz_1e21_V_per_m2": 1.09, "asymmetry": 0.0, "Vzz_axis": "along c", "isotope": "105Pd", "quadrupole_coupling_size_MHz": 17.4, "highest_NQR_line_MHz": 5.21}, "Ag": {"Vzz_1e21_V_per_m2": -0.64, "asymmetry": 0.0}}}, "structure": {"cell": {"a": 2.877, "c": 11.878}, "sites": [["Pd", "2a", 0, 0, 0], ["Ag", "4e", 0, 0, 0.3364]], "relaxed_in": "r²SCAN", "starting_structure": "a calculated one from the Alexandria database"}, "ground_state": {"method": "r²SCAN", "program": "our DFT code", "energy_above_hull_meV_per_atom": 12, "magnetic_order": "none"}, "notes_on_the_results": {"notes": ["At Pd, a coarser mesh of k-points changes the gradient by 11%.", "By Löwdin's projections, Pd's d orbitals hold 9.53 electrons, and dxy + dx²−y² − (dxz + dyz)/2 − dz² is −0.03, with z along the axis of Vzz. These counts move charge from anions to cations, so they compare only between sites with like neighbours, and to about 0.03 electron. A positive imbalance makes Vzz more positive, but uneven p orbitals, which aren't counted, often outweigh it.", "At Ag, a coarser mesh of k-points may change the gradient by up to a quarter, or by 0.04 × 10²¹ V/m² where it is small.", "The remaining notes are on the crystal's structure and ground state.", "Another structure of this formula, one from Alexandria in space group C2/m, lies 5 meV per atom below the crystal."]}, "run_times": {"this_property": ["Our DFT code, r²SCAN single point with electric field gradients (3 atoms, 19,773 k-points): 12 s on 16 vCPUs (AMD EPYC).", "Our DFT code, r²SCAN single point with electric field gradients (3 atoms, 8,000 k-points): 20 s on 4 vCPUs (AMD EPYC).", "Our DFT code, r²SCAN single point (3 atoms, 4,096 k-points): 18 s on 4 vCPUs (AMD EPYC).", "Together these used 5.7 vCPU-minutes."]}}